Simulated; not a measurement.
{"formula": "CaLaCo2", "space_group": "Amm2", "property": "magnetic moments under pressure", "method": {"name": "r²SCAN, from cells of slightly less and more volume with the shape and atoms relaxed, at 0 K", "program": "dft", "known_error": "In our tests of r²SCAN on three strongly magnetic metals, the net moment's fall with pressure was within 12% of the measured one in two of them, but three times too small in YFe₂, and in 29 crystals whose d ln m/d ln V was 1 or more, another meta-GGA found no magnetic order in half, and typically differed by a factor of two in the rest."}, "notes": ["The remaining notes are on the crystal's structure and ground state.", "r²SCAN puts the magnetic metals Cr, Fe and Co too low in energy beside many of their compounds, so one that has been made can seem unstable, most of all where that element is among its competing phases.", "r²SCAN can give a metal moments that are too large, or that the real one lacks, and can choose the wrong order."], "caution": "The crystal's structure or ground state is in some doubt; see the notes after the results.", "structure": {"cell": {"a": 4.003, "b": 4.364, "c": 10.744}, "sites": [["Ca", "2a", 0, 0, 0], ["La", "2b", 0.5, 0, 0.2813], ["Co", "2a", 0, 0, 0.6904], ["Co", "2b", 0.5, 0, 0.5954]], "relaxed_in": "r²SCAN", "starting_structure": "a calculated one from the Alexandria database"}, "values": {"log_moment_slope_with_log_volume": 0.96, "hydrostatic_bulk_modulus_GPa": 35.0}, "ground_state": {"method": "r²SCAN", "program": "dft", "energy_above_hull_meV_per_atom": 154, "magnetic_order": "antiferromagnetic"}, "notes_on_the_results": {"notes": ["With 2% less and more volume (steps of 0.02 in ln V), and the shape and atoms relaxed, in the same magnetic order, the pressure changes by +0.74 and −0.66 GPa, which is a bulk modulus of 35.0 GPa. Each 1% of volume changes a by 0.21%, b by 0.09% and c by 0.70%.", "The integral of the spin density's size, which is 1.10 μB per atom, changes by −1.99% when squeezed and by +1.87% when stretched, so d ln m/d ln V is 0.96.", "The remaining notes are on the crystal's structure and ground state.", "In its magnetic order, a distortion shifts atoms by up to 0.03 Å, which is averaged out in the structure that is given."]}, "run_times": {"this_property": ["r²SCAN relaxation in a fixed cell, 7 runs (8 atoms, 486 k-points, spin-polarised): from 30 s (3 steps) to 2.3 min (4 steps) on 16 vCPUs, summing to 10 min."]}}